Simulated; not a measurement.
{"material": "amorphous Nb₁O₁.₅₂N₀.₆₅ on 4H-SiC", "family": "amorphous insulators on GaN and silicon carbide", "design": {"channel": "4H-SiC", "host": "Nb", "guest": null, "share": 0.1, "nitrogen": 0.3}, "what": "one periodic stack of amorphous Nb₁O₁.₅₂N₀.₆₅ and 4H-SiC(0001), with two interfaces", "formula": "Nb31C120H24N23O55Si120", "method": "Quenched from the melt with the learned potential PET-MAD, and partly relaxed in r²SCAN with the channel's inner planes held. The barriers use this stack's line-up, HSE06 edges for the channel, and dielectric-dependent PBE0 edges for the vibrating glass. The channel is two mirrored halves, whose backs are capped with hydrogen and face each other across a gap.", "check_against_measurements": {"summary": "Barriers for holes were compared with 18 photoemission values from three groups, mostly of simple oxides on GaN. A change of insulator within one group's values was 0.63 eV off, against 1.03 eV for predicting no change, but among the metal oxides alone it was hardly better than predicting no change. Barriers for electrons failed the same check (1.6 eV off, no better than no change), and oxynitrides, the interface's own dipole and the other properties are unchecked.", "properties": {"barrier for holes": {"bar": "missed, with an error in a change of 0.63 eV, where 0.5 was allowed and predicting no change gives 1.03", "least_change_taken_as_resolved": "0.65 eV"}}, "failed": {"barrier for electrons": "an error in a change of 1.63 eV, against a bar of 0.50 and 1.60 for predicting no change"}}, "known_limit": "Against 12 measured cases on GaN and SiC, ten of this method's conduction edges were within about 0.8 eV, as often high as low. MgO's was about 3 eV too low, and that of an oxide of Al and Ti 1.5 eV too high. So a change in the barrier for electrons between insulators was no better than predicting none.", "caveats": ["By our own rule, a cell is partly crystallised if its cations' strongest Bragg peak is over half a perfect crystal's. Glassy ones have 0.15 to 0.4 of it, and some lie between.", "The hybrid's gaps of these glasses can miss those of real films by about 2 eV either way. Silica's is 9.9 eV against a measured 8.9 (Afanas'ev and Stesmans, 2000), and MgO's barriers on GaN are 2.3 eV for holes and 0.1 for electrons, against a measured 1.2 and 2.8 (Supardan and colleagues, 2019)."], "quench_ps": 13.8, "partly_crystallised": false, "strongest_bragg_peak_of_the_cations": 0.301, "barriers_ev": {"electrons": -0.546, "holes": 1.013}, "r2scan_gap_at_one_k_point_ev": 1.256, "largest_force_left_ev_angstrom": 0.24, "structure_from_learned_potential": {"lattice_angstrom": [[9.228, 5.328, 0.0], [-9.228, 5.328, 0.0], [0.0, 0.0, 46.062]], "sites_fractional": [["Si", 0.004, 0.5059, 0.5966], ["Si", 0.1658, 0.8347, 0.5953], ["Si", 0.001, 0.0046, 0.5948], ["Si", 0.1616, 0.3344, 0.5956], ["Si", 0.3341, 0.6716, 0.5961], ["Si", 0.3332, 0.1709, 0.5957], ["Si", 0.4943, 0.4982, 0.5958], ["Si", 0.662, 0.8336, 0.5944], ["Si", 0.505, 0.0041, 0.5947], ["Si", 0.6644, 0.3364, 0.5936], ["Si", 0.8312, 0.6725, 0.5979], ["Si", 0.8308, 0.1725, 0.5935], ["C", 0.1678, 0.6699, 0.5818], ["C", 0.3336, 0.0022, 0.5827], ["C", 0.1669, 0.1709, 0.5814], ["C", 0.3298, 0.5022, 0.5824], ["C", 0.4979, 0.8348, 0.5806], ["C", 0.4981, 0.3357, 0.5808], ["C", 0.6642, 0.6666, 0.582], ["C", 0.8313, 0.0028, 0.582], ["C", 0.6658, 0.1711, 0.5798], ["C", 0.8353, 0.5059, 0.5834], ["C", 0.9989, 0.8347, 0.5816], ["C", 0.9989, 0.3381, 0.581], ["Si", 0.1669, 0.667, 0.5406], ["Si", 0.3331, 0.0003, 0.5409], ["Si", 0.1669, 0.1676, 0.5405], ["Si", 0.3327, 0.5005, 0.5409], ["Si", 0.4992, 0.8331, 0.5402], ["Si", 0.4994, 0.3338, 0.5402], ["Si", 0.6665, 0.6662, 0.5408], ["Si", 0.833, 0.0004, 0.5406], ["Si", 0.6663, 0.1672, 0.5397], ["Si", 0.8342, 0.5017, 0.5412], ["Si", 0.9994, 0.8329, 0.5407], ["Si", 1.0, 0.3346, 0.5403], ["C", 0.1667, 0.5, 0.5267], ["C", 0.3333, 0.8333, 0.5267], ["C", 0.1667, 1.0, 0.5267], ["C", 0.3333, 0.3333, 0.5267], ["C", 0.5, 0.6667, 0.5267], ["C", 0.5, 0.1667, 0.5267], ["C", 0.6667, 0.5, 0.5267], ["C", 0.8333, 0.8333, 0.5267], ["C", 0.6667, 1.0, 0.5267], ["C", 0.8333, 0.3333, 0.5267], ["C", 0.0, 0.6667, 0.5267], ["C", 0.0, 0.1667, 0.5267], ["Si", 0.1667, 0.5, 0.4856], ["Si", 0.3333, 0.8333, 0.4856], ["Si", 0.1667, 1.0, 0.4856], ["Si", 0.3333, 0.3333, 0.4856], ["Si", 0.5, 0.6667, 0.4856], ["Si", 0.5, 0.1667, 0.4856], ["Si", 0.6667, 0.5, 0.4856], ["Si", 0.8333, 0.8333, 0.4856], ["Si", 0.6667, 1.0, 0.4856], ["Si", 0.8333, 0.3333, 0.4856], ["Si", 0.0, 0.6667, 0.4856], ["Si", 0.0, 0.1667, 0.4856], ["C", 0.1667, 0.6667, 0.4719], ["C", 0.3333, 0.0, 0.4719], ["C", 0.1667, 0.1667, 0.4719], ["C", 0.3333, 0.5, 0.4719], ["C", 0.5, 0.8333, 0.4719], ["C", 0.5, 0.3333, 0.4719], ["C", 0.6667, 0.6667, 0.4719], ["C", 0.8333, 0.0, 0.4719], ["C", 0.6667, 0.1667, 0.4719], ["C", 0.8333, 0.5, 0.4719], ["C", 0.0, 0.8333, 0.4719], ["C", 0.0, 0.3333, 0.4719], ["Si", 0.1667, 0.6667, 0.4309], ["Si", 0.3333, 0.0, 0.4309], ["Si", 0.1667, 0.1667, 0.4309], ["Si", 0.3333, 0.5, 0.4309], ["Si", 0.5, 0.8333, 0.4309], ["Si", 0.5, 0.3333, 0.4309], ["Si", 0.6667, 0.6667, 0.4309], ["Si", 0.8333, 0.0, 0.4309], ["Si", 0.6667, 0.1667, 0.4309], ["Si", 0.8333, 0.5, 0.4309], ["Si", 0.0, 0.8333, 0.4309], ["Si", 0.0, 0.3333, 0.4309], ["C", 1.0, 0.5, 0.4174], ["C", 0.1667, 0.8333, 0.4174], ["C", 0.0, 0.0, 0.4174], ["C", 0.1667, 0.3333, 0.4174], ["C", 0.3333, 0.6667, 0.4174], ["C", 0.3333, 0.1667, 0.4174], ["C", 0.5, 0.5, 0.4174], ["C", 0.6667, 0.8333, 0.4174], ["C", 0.5, 1.0, 0.4174], ["C", 0.6667, 0.3333, 0.4174], ["C", 0.8333, 0.6667, 0.4174], ["C", 0.8333, 0.1667, 0.4174], ["Si", 1.0, 0.5, 0.3763], ["Si", 0.1667, 0.8333, 0.3763], ["Si", 0.0, 0.0, 0.3763], ["Si", 0.1667, 0.3333, 0.3763], ["Si", 0.3333, 0.6667, 0.3763], ["Si", 0.3333, 0.1667, 0.3763], ["Si", 0.5, 0.5, 0.3763], ["Si", 0.6667, 0.8333, 0.3763], ["Si", 0.5, 1.0, 0.3763], ["Si", 0.6667, 0.3333, 0.3763], ["Si", 0.8333, 0.6667, 0.3763], ["Si", 0.8333, 0.1667, 0.3763], ["C", 0.1667, 0.6667, 0.3626], ["C", 0.3333, 0.0, 0.3626], ["C", 0.1667, 0.1667, 0.3626], ["C", 0.3333, 0.5, 0.3626], ["C", 0.5, 0.8333, 0.3626], ["C", 0.5, 0.3333, 0.3626], ["C", 0.6667, 0.6667, 0.3626], ["C", 0.8333, 0.0, 0.3626], ["C", 0.6667, 0.1667, 0.3626], ["C", 0.8333, 0.5, 0.3626], ["C", 0.0, 0.8333, 0.3626], ["C", 0.0, 0.3333, 0.3626], ["H", 0.1667, 0.6667, 0.3394], ["H", 0.3333, 0.0, 0.3394], ["H", 0.1667, 0.1667, 0.3394], ["H", 0.3333, 0.5, 0.3394], ["H", 0.5, 0.8333, 0.3394], ["H", 0.5, 0.3333, 0.3394], ["H", 0.6667, 0.6667, 0.3394], ["H", 0.8333, 0.0, 0.3394], ["H", 0.6667, 0.1667, 0.3394], ["H", 0.8333, 0.5, 0.3394], ["H", 0.0, 0.8333, 0.3394], ["H", 0.0, 0.3333, 0.3394], ["Si", 0.9968, 0.5001, 0.0009], ["Si", 0.1657, 0.8323, 0.0014], ["Si", 0.9997, 1.0, 0.0026], ["Si", 0.1667, 0.3309, 0.9994], ["Si", 0.3303, 0.6571, 0.9973], ["Si", 0.3295, 0.1642, 0.0005], ["Si", 0.5002, 0.5008, 0.9994], ["Si", 0.6673, 0.8364, 0.9995], ["Si", 0.4977, 0.9962, 0.9997], ["Si", 0.6594, 0.331, 0.9994], ["Si", 0.8312, 0.6681, 0.0008], ["Si", 0.8322, 0.1711, 0.0008], ["C", 0.1674, 0.6648, 0.0131], ["C", 0.3326, 0.9981, 0.0138], ["C", 0.1657, 0.1668, 0.0146], ["C", 0.3323, 0.4966, 0.0133], ["C", 0.4959, 0.8286, 0.0122], ["C", 0.4968, 0.3333, 0.0136], ["C", 0.6653, 0.6685, 0.0134], ["C", 0.8321, 0.0027, 0.0139], ["C", 0.6629, 0.1652, 0.0137], ["C", 0.8282, 0.4979, 0.0138], ["C", 0.9991, 0.8322, 0.0147], ["C", 0.0011, 0.3347, 0.0134], ["Si", 0.1675, 0.6662, 0.0544], ["Si", 0.3335, 0.9998, 0.0548], ["Si", 0.1671, 0.1674, 0.0551], ["Si", 0.3332, 0.4994, 0.0543], ["Si", 0.4988, 0.832, 0.054], ["Si", 0.4996, 0.3336, 0.0545], ["Si", 0.6662, 0.6669, 0.0545], ["Si", 0.8327, 0.0005, 0.0548], ["Si", 0.6658, 0.1665, 0.0546], ["Si", 0.832, 0.4993, 0.0547], ["Si", 0.9999, 0.8329, 0.0553], ["Si", 0.0005, 0.3337, 0.0546], ["C", 0.1667, 0.5, 0.0682], ["C", 0.3333, 0.8333, 0.0682], ["C", 0.1667, 1.0, 0.0682], ["C", 0.3333, 0.3333, 0.0682], ["C", 0.5, 0.6667, 0.0682], ["C", 0.5, 0.1667, 0.0682], ["C", 0.6667, 0.5, 0.0682], ["C", 0.8333, 0.8333, 0.0682], ["C", 0.6667, 1.0, 0.0682], ["C", 0.8333, 0.3333, 0.0682], ["C", 0.0, 0.6667, 0.0682], ["C", 0.0, 0.1667, 0.0682], ["Si", 0.1667, 0.5, 0.1093], ["Si", 0.3333, 0.8333, 0.1093], ["Si", 0.1667, 1.0, 0.1093], ["Si", 0.3333, 0.3333, 0.1093], ["Si", 0.5, 0.6667, 0.1093], ["Si", 0.5, 0.1667, 0.1093], ["Si", 0.6667, 0.5, 0.1093], ["Si", 0.8333, 0.8333, 0.1093], ["Si", 0.6667, 1.0, 0.1093], ["Si", 0.8333, 0.3333, 0.1093], ["Si", 0.0, 0.6667, 0.1093], ["Si", 0.0, 0.1667, 0.1093], ["C", 0.1667, 0.6667, 0.123], ["C", 0.3333, 0.0, 0.123], ["C", 0.1667, 0.1667, 0.123], ["C", 0.3333, 0.5, 0.123], ["C", 0.5, 0.8333, 0.123], ["C", 0.5, 0.3333, 0.123], ["C", 0.6667, 0.6667, 0.123], ["C", 0.8333, 0.0, 0.123], ["C", 0.6667, 0.1667, 0.123], ["C", 0.8333, 0.5, 0.123], ["C", 0.0, 0.8333, 0.123], ["C", 0.0, 0.3333, 0.123], ["Si", 0.1667, 0.6667, 0.164], ["Si", 0.3333, 0.0, 0.164], ["Si", 0.1667, 0.1667, 0.164], ["Si", 0.3333, 0.5, 0.164], ["Si", 0.5, 0.8333, 0.164], ["Si", 0.5, 0.3333, 0.164], ["Si", 0.6667, 0.6667, 0.164], ["Si", 0.8333, 0.0, 0.164], ["Si", 0.6667, 0.1667, 0.164], ["Si", 0.8333, 0.5, 0.164], ["Si", 0.0, 0.8333, 0.164], ["Si", 0.0, 0.3333, 0.164], ["C", 1.0, 0.5, 0.1775], ["C", 0.1667, 0.8333, 0.1775], ["C", 0.0, 0.0, 0.1775], ["C", 0.1667, 0.3333, 0.1775], ["C", 0.3333, 0.6667, 0.1775], ["C", 0.3333, 0.1667, 0.1775], ["C", 0.5, 0.5, 0.1775], ["C", 0.6667, 0.8333, 0.1775], ["C", 0.5, 1.0, 0.1775], ["C", 0.6667, 0.3333, 0.1775], ["C", 0.8333, 0.6667, 0.1775], ["C", 0.8333, 0.1667, 0.1775], ["Si", 1.0, 0.5, 0.2186], ["Si", 0.1667, 0.8333, 0.2186], ["Si", 0.0, 0.0, 0.2186], ["Si", 0.1667, 0.3333, 0.2186], ["Si", 0.3333, 0.6667, 0.2186], ["Si", 0.3333, 0.1667, 0.2186], ["Si", 0.5, 0.5, 0.2186], ["Si", 0.6667, 0.8333, 0.2186], ["Si", 0.5, 1.0, 0.2186], ["Si", 0.6667, 0.3333, 0.2186], ["Si", 0.8333, 0.6667, 0.2186], ["Si", 0.8333, 0.1667, 0.2186], ["C", 0.1667, 0.6667, 0.2323], ["C", 0.3333, 0.0, 0.2323], ["C", 0.1667, 0.1667, 0.2323], ["C", 0.3333, 0.5, 0.2323], ["C", 0.5, 0.8333, 0.2323], ["C", 0.5, 0.3333, 0.2323], ["C", 0.6667, 0.6667, 0.2323], ["C", 0.8333, 0.0, 0.2323], ["C", 0.6667, 0.1667, 0.2323], ["C", 0.8333, 0.5, 0.2323], ["C", 0.0, 0.8333, 0.2323], ["C", 0.0, 0.3333, 0.2323], ["H", 0.1667, 0.6667, 0.2556], ["H", 0.3333, 0.0, 0.2556], ["H", 0.1667, 0.1667, 0.2556], ["H", 0.3333, 0.5, 0.2556], ["H", 0.5, 0.8333, 0.2556], ["H", 0.5, 0.3333, 0.2556], ["H", 0.6667, 0.6667, 0.2556], ["H", 0.8333, 0.0, 0.2556], ["H", 0.6667, 0.1667, 0.2556], ["H", 0.8333, 0.5, 0.2556], ["H", 0.0, 0.8333, 0.2556], ["H", 0.0, 0.3333, 0.2556], ["Nb", 0.4194, 0.3158, 0.6648], ["O", 0.9646, 0.387, 0.9099], ["O", 0.5013, 0.9982, 0.9634], ["N", 0.9685, 0.8226, 0.8562], ["N", 0.9744, 0.3673, 0.8534], ["N", 0.3293, 0.1503, 0.9637], ["N", 0.8289, 0.6894, 0.6365], ["Nb", 0.0782, 0.141, 0.7127], ["O", 0.8099, 0.3034, 0.677], ["Nb", 0.5707, 0.4662, 0.8343], ["Nb", 0.6233, 0.2612, 0.7815], ["N", 0.066, 0.9597, 0.7996], ["O", 0.1641, 0.346, 0.7311], ["N", 0.8956, 0.0695, 0.9173], ["N", 0.8896, 0.0792, 0.7379], ["N", 0.0897, 0.1387, 0.8625], ["O", 0.4903, 0.1873, 0.6787], ["O", 0.7951, 0.5012, 0.9197], ["O", 0.5108, 0.8607, 0.7985], ["Nb", 0.7116, 0.0663, 0.725], ["O", 0.345, 0.851, 0.6727], ["O", 0.0786, 0.6738, 0.9065], ["O", 0.6392, 0.8165, 0.6294], ["N", 0.012, 0.0005, 0.6314], ["Nb", 0.8872, 0.5454, 0.7639], ["O", 0.5831, 0.6591, 0.8336], ["O", 0.005, 0.0064, 0.9676], ["Nb", 0.8135, 0.3291, 0.9371], ["O", 0.3371, 0.6885, 0.6322], ["N", 0.8327, 0.6765, 0.9634], ["O", 0.6696, 0.1542, 0.9196], ["O", 0.2591, 0.2562, 0.6884], ["O", 0.9661, 0.655, 0.8015], ["O", 0.1518, 0.8187, 0.6317], ["O", 0.5866, 0.7488, 0.6804], ["O", 0.4113, 0.1471, 0.9037], ["O", 0.93, 0.7316, 0.7458], ["O", 0.6411, 0.025, 0.6834], ["Nb", 0.0081, 0.8581, 0.6529], ["Nb", 0.9836, 0.3105, 0.6574], ["O", 0.0668, 0.7243, 0.6858], ["O", 0.5229, 0.9154, 0.85], ["O", 0.2873, 0.6419, 0.7596], ["N", 0.8315, 0.3803, 0.7934], ["Nb", 0.4389, 0.991, 0.8243], ["O", 0.4583, 0.0608, 0.7791], ["O", 0.7995, 0.7618, 0.9077], ["O", 0.831, 0.1908, 0.9651], ["N", 0.1138, 0.0424, 0.7447], ["Nb", 0.5145, 0.8556, 0.6587], ["Nb", 0.9596, 0.0359, 0.7779], ["O", 0.0808, 0.4687, 0.6836], ["Nb", 0.0038, 0.6692, 0.9435], ["Nb", 0.6934, 0.983, 0.9319], ["O", 0.3236, 0.6237, 0.9621], ["Nb", 0.286, 0.1968, 0.8806], ["O", 0.6866, 0.2026, 0.746], ["O", 0.8055, 0.9873, 0.8522], ["N", 0.0334, 0.9528, 0.6919], ["O", 0.0896, 0.6396, 0.85], ["Nb", 0.0746, 0.1259, 0.9342], ["O", 0.5074, 0.511, 0.9635], ["N", 0.2497, 0.2948, 0.9134], ["Nb", 0.1038, 0.8506, 0.8228], ["O", 0.2605, 0.8712, 0.7357], ["O", 0.8289, 0.1941, 0.629], ["N", 0.5576, 0.9034, 0.7409], ["O", 0.6547, 0.3271, 0.6291], ["O", 0.136, 0.3286, 0.631], ["N", 0.7441, 0.4816, 0.8486], ["O", 0.9626, 0.1666, 0.6815], ["O", 0.1033, 0.9992, 0.9088], ["O", 0.0007, 0.5094, 0.7382], ["Nb", 0.6966, 0.603, 0.9307], ["N", 0.9802, 0.5048, 0.9635], ["O", 0.3035, 0.6438, 0.6985], ["O", 0.3394, 0.1827, 0.6307], ["O", 0.2933, 0.0096, 0.8449], ["N", 0.0077, 0.1953, 0.8015], ["Nb", 0.9686, 0.1883, 0.8413], ["N", 0.4183, 0.3531, 0.8595], ["Nb", 0.4719, 0.1475, 0.9422], ["Nb", 0.6352, 0.6275, 0.6576], ["O", 0.5854, 0.8588, 0.9068], ["O", 0.266, 0.5567, 0.9], ["O", 0.5271, 0.3632, 0.7995], ["O", 0.2663, 0.8357, 0.803], ["O", 0.171, 0.3228, 0.9634], ["Nb", 0.1832, 0.5242, 0.7271], ["N", 0.4818, 0.486, 0.6332], ["N", 0.6439, 0.3171, 0.9617], ["O", 0.6954, 0.4461, 0.7559], ["O", 0.1527, 0.8193, 0.9655], ["N", 0.5808, 0.477, 0.6836], ["Nb", 0.9332, 0.932, 0.8798], ["O", 0.0269, 0.5146, 0.6325], ["N", 0.5366, 0.0113, 0.6312], ["O", 0.7758, 0.9024, 0.7958], ["Nb", 0.9006, 0.4831, 0.8301], ["Nb", 0.3369, 0.488, 0.9322], ["Nb", 0.6355, 0.85, 0.826], ["O", 0.6053, 0.1799, 0.822], ["Nb", 0.1779, 0.6677, 0.665], ["O", 0.5109, 0.552, 0.9125], ["Nb", 0.6376, 0.1881, 0.6573], ["Nb", 0.3898, 0.8531, 0.7619], ["O", 0.6749, 0.8535, 0.9641], ["Nb", 0.0871, 0.8726, 0.725], ["Nb", 0.0962, 0.5325, 0.8829]]}, "structure_after_r2scan": {"lattice_angstrom": [[9.228, 5.328, 0.0], [-9.228, 5.328, 0.0], [0.0, 0.0, 46.062]], "sites_fractional": [["Si", 0.0043, 0.5025, 0.5961], ["Si", 0.1665, 0.8322, 0.5942], ["Si", 0.0017, 0.0022, 0.5946], ["Si", 0.1618, 0.3314, 0.5954], ["Si", 0.3345, 0.6695, 0.5947], ["Si", 0.3338, 0.1678, 0.595], ["Si", 0.4964, 0.4966, 0.5954], ["Si", 0.6613, 0.8297, 0.5942], ["Si", 0.5054, 0.9999, 0.5949], ["Si", 0.6639, 0.3326, 0.5939], ["Si", 0.8325, 0.67, 0.5972], ["Si", 0.8322, 0.1705, 0.5937], ["C", 0.1673, 0.6671, 0.5812], ["C", 0.3345, 0.9996, 0.5824], ["C", 0.1673, 0.1687, 0.5812], ["C", 0.3306, 0.4995, 0.5825], ["C", 0.4987, 0.8324, 0.5801], ["C", 0.4992, 0.3336, 0.5806], ["C", 0.6654, 0.6646, 0.5817], ["C", 0.8314, 0.0004, 0.5823], ["C", 0.6665, 0.1686, 0.5802], ["C", 0.8349, 0.5023, 0.5835], ["C", 0.9996, 0.8331, 0.5813], ["C", 0.9996, 0.3355, 0.5809], ["Si", 0.1667, 0.6665, 0.5403], ["Si", 0.3336, 0.9998, 0.5407], ["Si", 0.1669, 0.1672, 0.5404], ["Si", 0.3327, 0.4997, 0.5408], ["Si", 0.4995, 0.833, 0.5399], ["Si", 0.4997, 0.3335, 0.5401], ["Si", 0.6666, 0.6658, 0.5406], ["Si", 0.8329, 1.0, 0.5406], ["Si", 0.6664, 0.1668, 0.5399], ["Si", 0.8339, 0.5008, 0.5412], ["Si", 0.9995, 0.8327, 0.5404], ["Si", 0.0, 0.334, 0.5402], ["C", 0.1667, 0.5, 0.5267], ["C", 0.3333, 0.8333, 0.5267], ["C", 0.1667, 1.0, 0.5267], ["C", 0.3333, 0.3333, 0.5267], ["C", 0.5, 0.6667, 0.5267], ["C", 0.5, 0.1667, 0.5267], ["C", 0.6667, 0.5, 0.5267], ["C", 0.8333, 0.8333, 0.5267], ["C", 0.6667, 1.0, 0.5267], ["C", 0.8333, 0.3333, 0.5267], ["C", 0.0, 0.6667, 0.5267], ["C", 0.0, 0.1667, 0.5267], ["Si", 0.1667, 0.5, 0.4856], ["Si", 0.3333, 0.8333, 0.4856], ["Si", 0.1667, 1.0, 0.4856], ["Si", 0.3333, 0.3333, 0.4856], ["Si", 0.5, 0.6667, 0.4856], ["Si", 0.5, 0.1667, 0.4856], ["Si", 0.6667, 0.5, 0.4856], ["Si", 0.8333, 0.8333, 0.4856], ["Si", 0.6667, 1.0, 0.4856], ["Si", 0.8333, 0.3333, 0.4856], ["Si", 0.0, 0.6667, 0.4856], ["Si", 0.0, 0.1667, 0.4856], ["C", 0.1667, 0.6667, 0.4719], ["C", 0.3333, 0.0, 0.4719], ["C", 0.1667, 0.1667, 0.4719], ["C", 0.3333, 0.5, 0.4719], ["C", 0.5, 0.8333, 0.4719], ["C", 0.5, 0.3333, 0.4719], ["C", 0.6667, 0.6667, 0.4719], ["C", 0.8333, 0.0, 0.4719], ["C", 0.6667, 0.1667, 0.4719], ["C", 0.8333, 0.5, 0.4719], ["C", 0.0, 0.8333, 0.4719], ["C", 0.0, 0.3333, 0.4719], ["Si", 0.1667, 0.6667, 0.4309], ["Si", 0.3333, 0.0, 0.4309], ["Si", 0.1667, 0.1667, 0.4309], ["Si", 0.3333, 0.5, 0.4309], ["Si", 0.5, 0.8333, 0.4309], ["Si", 0.5, 0.3333, 0.4309], ["Si", 0.6667, 0.6667, 0.4309], ["Si", 0.8333, 0.0, 0.4309], ["Si", 0.6667, 0.1667, 0.4309], ["Si", 0.8333, 0.5, 0.4309], ["Si", 0.0, 0.8333, 0.4309], ["Si", 0.0, 0.3333, 0.4309], ["C", 1.0, 0.5, 0.4174], ["C", 0.1667, 0.8333, 0.4174], ["C", 0.0, 0.0, 0.4174], ["C", 0.1667, 0.3333, 0.4174], ["C", 0.3333, 0.6667, 0.4174], ["C", 0.3333, 0.1667, 0.4174], ["C", 0.5, 0.5, 0.4174], ["C", 0.6667, 0.8333, 0.4174], ["C", 0.5, 1.0, 0.4174], ["C", 0.6667, 0.3333, 0.4174], ["C", 0.8333, 0.6667, 0.4174], ["C", 0.8333, 0.1667, 0.4174], ["Si", 1.0, 0.5, 0.3763], ["Si", 0.1667, 0.8333, 0.3763], ["Si", 0.0, 0.0, 0.3763], ["Si", 0.1667, 0.3333, 0.3763], ["Si", 0.3333, 0.6667, 0.3763], ["Si", 0.3333, 0.1667, 0.3763], ["Si", 0.5, 0.5, 0.3763], ["Si", 0.6667, 0.8333, 0.3763], ["Si", 0.5, 1.0, 0.3763], ["Si", 0.6667, 0.3333, 0.3763], ["Si", 0.8333, 0.6667, 0.3763], ["Si", 0.8333, 0.1667, 0.3763], ["C", 0.1667, 0.6667, 0.3626], ["C", 0.3333, 0.0, 0.3626], ["C", 0.1667, 0.1667, 0.3626], ["C", 0.3333, 0.5, 0.3626], ["C", 0.5, 0.8333, 0.3626], ["C", 0.5, 0.3333, 0.3626], ["C", 0.6667, 0.6667, 0.3626], ["C", 0.8333, 0.0, 0.3626], ["C", 0.6667, 0.1667, 0.3626], ["C", 0.8333, 0.5, 0.3626], ["C", 0.0, 0.8333, 0.3626], ["C", 0.0, 0.3333, 0.3626], ["H", 0.1667, 0.6667, 0.3394], ["H", 0.3333, 0.0, 0.3394], ["H", 0.1667, 0.1667, 0.3394], ["H", 0.3333, 0.5, 0.3394], ["H", 0.5, 0.8333, 0.3394], ["H", 0.5, 0.3333, 0.3394], ["H", 0.6667, 0.6667, 0.3394], ["H", 0.8333, 0.0, 0.3394], ["H", 0.6667, 0.1667, 0.3394], ["H", 0.8333, 0.5, 0.3394], ["H", 0.0, 0.8333, 0.3394], ["H", 0.0, 0.3333, 0.3394], ["Si", 0.9983, 0.4999, 0.0006], ["Si", 0.1673, 0.8324, 0.0014], ["Si", 0.0021, 0.0007, 0.0021], ["Si", 0.1691, 0.3317, 0.9996], ["Si", 0.3327, 0.6587, 0.9981], ["Si", 0.3313, 0.1641, 0.0001], ["Si", 0.5019, 0.5005, 0.9997], ["Si", 0.6698, 0.8372, 0.9987], ["Si", 0.4985, 0.9961, 0.0001], ["Si", 0.6621, 0.3305, 0.9995], ["Si", 0.8333, 0.6686, 0.0004], ["Si", 0.8344, 0.1707, 0.0006], ["C", 0.1686, 0.665, 0.0131], ["C", 0.3335, 0.9983, 0.0139], ["C", 0.1676, 0.1671, 0.0144], ["C", 0.3342, 0.4972, 0.0135], ["C", 0.4988, 0.8293, 0.0121], ["C", 0.4986, 0.3329, 0.0134], ["C", 0.6671, 0.6691, 0.013], ["C", 0.8342, 0.0026, 0.0134], ["C", 0.6652, 0.1649, 0.0137], ["C", 0.8304, 0.4986, 0.0135], ["C", 0.0008, 0.8328, 0.0144], ["C", 0.0028, 0.3349, 0.0132], ["Si", 0.1674, 0.6661, 0.0544], ["Si", 0.3334, 0.9997, 0.0548], ["Si", 0.1673, 0.1673, 0.055], ["Si", 0.3334, 0.4993, 0.0545], ["Si", 0.4995, 0.8321, 0.054], ["Si", 0.4997, 0.3333, 0.0544], ["Si", 0.6666, 0.6672, 0.0544], ["Si", 0.833, 0.0004, 0.0546], ["Si", 0.6662, 0.1663, 0.0546], ["Si", 0.8322, 0.4994, 0.0545], ["Si", 1.0, 0.833, 0.0551], ["Si", 0.0008, 0.3337, 0.0546], ["C", 0.1667, 0.5, 0.0682], ["C", 0.3333, 0.8333, 0.0682], ["C", 0.1667, 1.0, 0.0682], ["C", 0.3333, 0.3333, 0.0682], ["C", 0.5, 0.6667, 0.0682], ["C", 0.5, 0.1667, 0.0682], ["C", 0.6667, 0.5, 0.0682], ["C", 0.8333, 0.8333, 0.0682], ["C", 0.6667, 1.0, 0.0682], ["C", 0.8333, 0.3333, 0.0682], ["C", 0.0, 0.6667, 0.0682], ["C", 0.0, 0.1667, 0.0682], ["Si", 0.1667, 0.5, 0.1093], ["Si", 0.3333, 0.8333, 0.1093], ["Si", 0.1667, 1.0, 0.1093], ["Si", 0.3333, 0.3333, 0.1093], ["Si", 0.5, 0.6667, 0.1093], ["Si", 0.5, 0.1667, 0.1093], ["Si", 0.6667, 0.5, 0.1093], ["Si", 0.8333, 0.8333, 0.1093], ["Si", 0.6667, 1.0, 0.1093], ["Si", 0.8333, 0.3333, 0.1093], ["Si", 0.0, 0.6667, 0.1093], ["Si", 0.0, 0.1667, 0.1093], ["C", 0.1667, 0.6667, 0.123], ["C", 0.3333, 0.0, 0.123], ["C", 0.1667, 0.1667, 0.123], ["C", 0.3333, 0.5, 0.123], ["C", 0.5, 0.8333, 0.123], ["C", 0.5, 0.3333, 0.123], ["C", 0.6667, 0.6667, 0.123], ["C", 0.8333, 0.0, 0.123], ["C", 0.6667, 0.1667, 0.123], ["C", 0.8333, 0.5, 0.123], ["C", 0.0, 0.8333, 0.123], ["C", 0.0, 0.3333, 0.123], ["Si", 0.1667, 0.6667, 0.164], ["Si", 0.3333, 0.0, 0.164], ["Si", 0.1667, 0.1667, 0.164], ["Si", 0.3333, 0.5, 0.164], ["Si", 0.5, 0.8333, 0.164], ["Si", 0.5, 0.3333, 0.164], ["Si", 0.6667, 0.6667, 0.164], ["Si", 0.8333, 0.0, 0.164], ["Si", 0.6667, 0.1667, 0.164], ["Si", 0.8333, 0.5, 0.164], ["Si", 0.0, 0.8333, 0.164], ["Si", 0.0, 0.3333, 0.164], ["C", 1.0, 0.5, 0.1775], ["C", 0.1667, 0.8333, 0.1775], ["C", 0.0, 0.0, 0.1775], ["C", 0.1667, 0.3333, 0.1775], ["C", 0.3333, 0.6667, 0.1775], ["C", 0.3333, 0.1667, 0.1775], ["C", 0.5, 0.5, 0.1775], ["C", 0.6667, 0.8333, 0.1775], ["C", 0.5, 1.0, 0.1775], ["C", 0.6667, 0.3333, 0.1775], ["C", 0.8333, 0.6667, 0.1775], ["C", 0.8333, 0.1667, 0.1775], ["Si", 1.0, 0.5, 0.2186], ["Si", 0.1667, 0.8333, 0.2186], ["Si", 0.0, 0.0, 0.2186], ["Si", 0.1667, 0.3333, 0.2186], ["Si", 0.3333, 0.6667, 0.2186], ["Si", 0.3333, 0.1667, 0.2186], ["Si", 0.5, 0.5, 0.2186], ["Si", 0.6667, 0.8333, 0.2186], ["Si", 0.5, 1.0, 0.2186], ["Si", 0.6667, 0.3333, 0.2186], ["Si", 0.8333, 0.6667, 0.2186], ["Si", 0.8333, 0.1667, 0.2186], ["C", 0.1667, 0.6667, 0.2323], ["C", 0.3333, 0.0, 0.2323], ["C", 0.1667, 0.1667, 0.2323], ["C", 0.3333, 0.5, 0.2323], ["C", 0.5, 0.8333, 0.2323], ["C", 0.5, 0.3333, 0.2323], ["C", 0.6667, 0.6667, 0.2323], ["C", 0.8333, 0.0, 0.2323], ["C", 0.6667, 0.1667, 0.2323], ["C", 0.8333, 0.5, 0.2323], ["C", 0.0, 0.8333, 0.2323], ["C", 0.0, 0.3333, 0.2323], ["H", 0.1667, 0.6667, 0.2556], ["H", 0.3333, 0.0, 0.2556], ["H", 0.1667, 0.1667, 0.2556], ["H", 0.3333, 0.5, 0.2556], ["H", 0.5, 0.8333, 0.2556], ["H", 0.5, 0.3333, 0.2556], ["H", 0.6667, 0.6667, 0.2556], ["H", 0.8333, 0.0, 0.2556], ["H", 0.6667, 0.1667, 0.2556], ["H", 0.8333, 0.5, 0.2556], ["H", 0.0, 0.8333, 0.2556], ["H", 0.0, 0.3333, 0.2556], ["Nb", 0.4365, 0.3129, 0.6627], ["O", 0.9615, 0.3883, 0.908], ["O", 0.4963, 0.9962, 0.964], ["N", 0.0242, 0.8415, 0.8533], ["N", 0.012, 0.3702, 0.8522], ["N", 0.3306, 0.1516, 0.9629], ["N", 0.8358, 0.6861, 0.6357], ["Nb", 0.1088, 0.1397, 0.711], ["O", 0.8143, 0.289, 0.679], ["Nb", 0.6058, 0.453, 0.8314], ["Nb", 0.6793, 0.2638, 0.7789], ["N", 0.1332, 0.9712, 0.7972], ["O", 0.1953, 0.3559, 0.7282], ["N", 0.9236, 0.0818, 0.9164], ["N", 0.9332, 0.0829, 0.7384], ["N", 0.1308, 0.1501, 0.8607], ["O", 0.4939, 0.1737, 0.6776], ["O", 0.7945, 0.4998, 0.9196], ["O", 0.572, 0.8597, 0.792], ["Nb", 0.7775, 0.0946, 0.7187], ["O", 0.35, 0.8527, 0.671], ["O", 0.0825, 0.6738, 0.9059], ["O", 0.6359, 0.8039, 0.6292], ["N", 0.0147, 0.9978, 0.6313], ["Nb", 0.9374, 0.5586, 0.763], ["O", 0.626, 0.6455, 0.8263], ["O", 0.0123, 0.0081, 0.9669], ["Nb", 0.8192, 0.3294, 0.9368], ["O", 0.3386, 0.6859, 0.6307], ["N", 0.8397, 0.6787, 0.9628], ["O", 0.6809, 0.1515, 0.9195], ["O", 0.271, 0.2608, 0.6847], ["O", 0.014, 0.6626, 0.8006], ["O", 0.1528, 0.8142, 0.6306], ["O", 0.6139, 0.752, 0.6808], ["O", 0.4302, 0.1494, 0.9036], ["O", 0.9757, 0.7474, 0.7462], ["O", 0.6552, 0.0162, 0.6803], ["Nb", 0.0152, 0.858, 0.6522], ["Nb", 0.9894, 0.3083, 0.6584], ["O", 0.0823, 0.7251, 0.686], ["O", 0.5705, 0.8984, 0.8445], ["O", 0.3584, 0.6538, 0.7516], ["N", 0.8911, 0.3885, 0.7905], ["Nb", 0.4943, 0.983, 0.8194], ["O", 0.5135, 0.0641, 0.7749], ["O", 0.8317, 0.7679, 0.9052], ["O", 0.8371, 0.1906, 0.9647], ["N", 0.1677, 0.0549, 0.7417], ["Nb", 0.519, 0.8407, 0.6599], ["Nb", 0.0153, 0.0409, 0.7761], ["O", 0.0941, 0.4732, 0.6829], ["Nb", 0.0103, 0.6698, 0.943], ["Nb", 0.7212, 0.9915, 0.9304], ["O", 0.3291, 0.628, 0.9627], ["Nb", 0.3173, 0.2168, 0.8822], ["O", 0.7488, 0.2193, 0.7424], ["O", 0.8477, 0.983, 0.8491], ["N", 0.053, 0.9521, 0.6914], ["O", 0.1257, 0.6444, 0.8495], ["Nb", 0.0987, 0.1332, 0.9347], ["O", 0.5087, 0.5081, 0.9638], ["N", 0.2735, 0.3092, 0.9141], ["Nb", 0.1637, 0.8581, 0.8206], ["O", 0.3, 0.8686, 0.7322], ["O", 0.8348, 0.1963, 0.6294], ["N", 0.6109, 0.9311, 0.7339], ["O", 0.6503, 0.3169, 0.6296], ["O", 0.1337, 0.3219, 0.631], ["N", 0.7824, 0.4759, 0.8453], ["O", 0.9617, 0.1616, 0.6847], ["O", 0.1344, 0.0139, 0.9079], ["O", 0.0601, 0.5365, 0.7376], ["Nb", 0.7118, 0.6171, 0.9292], ["N", 0.984, 0.5039, 0.9629], ["O", 0.3367, 0.6409, 0.6889], ["O", 0.3403, 0.1763, 0.6299], ["O", 0.3546, 0.0045, 0.8403], ["N", 0.052, 0.1959, 0.8004], ["Nb", 0.0029, 0.1882, 0.8396], ["N", 0.4604, 0.3603, 0.8594], ["Nb", 0.4776, 0.1469, 0.9429], ["Nb", 0.6465, 0.622, 0.6574], ["O", 0.6202, 0.8696, 0.9043], ["O", 0.2766, 0.5623, 0.9019], ["O", 0.5597, 0.3351, 0.7985], ["O", 0.321, 0.8328, 0.7988], ["O", 0.179, 0.327, 0.9633], ["Nb", 0.2305, 0.5364, 0.7223], ["N", 0.4913, 0.4828, 0.6328], ["N", 0.6483, 0.313, 0.9618], ["O", 0.7426, 0.4534, 0.7563], ["O", 0.156, 0.8181, 0.9653], ["N", 0.5966, 0.4704, 0.6828], ["Nb", 0.9722, 0.9336, 0.8778], ["O", 0.0291, 0.5094, 0.6322], ["N", 0.5422, 0.0011, 0.631], ["O", 0.8367, 0.8921, 0.7927], ["Nb", 0.9445, 0.4848, 0.8277], ["Nb", 0.3526, 0.4975, 0.9343], ["Nb", 0.6858, 0.8398, 0.82], ["O", 0.6746, 0.1655, 0.8164], ["Nb", 0.1871, 0.6679, 0.6625], ["O", 0.5279, 0.5727, 0.9131], ["Nb", 0.6413, 0.174, 0.6566], ["Nb", 0.446, 0.8639, 0.7558], ["O", 0.6826, 0.8538, 0.963], ["Nb", 0.1265, 0.8755, 0.7227], ["Nb", 0.1114, 0.5351, 0.8832]]}, "definitions": "The barrier for holes is the channel's valence edge less the insulator's, and that for electrons is the insulator's conduction edge less the channel's. By our own rule, the glass's valence edge passes over one filled level for every 20 anions, which in oxides usually puts it 0.2 to 0.7 eV under the highest, and with nitrogen can put it further. Its conduction edge passes over up to as many empty levels that are spread over fewer than ten atoms.", "run_times": ["r²SCAN and HSE06 on the channel's crystal (8 atoms): 8 s on 16 vCPUs (Intel Xeon).", "melt, quench and vibrations of the glass with PET-MAD, 6 runs (102 atoms): 967 to 1,585 s each on 4 vCPUs (AMD EPYC, Intel Xeon).", "r²SCAN relaxation of the glass in the DFT code, 6 runs (102 atoms): 136 to 446 s each on 16 vCPUs (AMD EPYC).", "levels of the glass in the DFT code, once with HSE06 and twice with dielectric-dependent PBE0, 6 runs (102 atoms): 248 to 392 s each on 16 vCPUs (AMD EPYC).", "melt and quench of the insulator on the channel with PET-MAD, 10 runs (277 atoms): 1,302 to 1,869 s each on 16 vCPUs (AMD EPYC).", "r²SCAN relaxation of the stack in the DFT code, 10 runs (373 atoms): 352 to 1,340 s each on 16 vCPUs (AMD EPYC, Intel Xeon)."]}